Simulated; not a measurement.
{"formula": "Sc5InGa4", "space_group": "P4/mmm", "property": "plasma frequency and Fermi velocity", "method": {"name": "r²SCAN", "program": "The DFT code and BoltzTraP2 26.3.1", "known_error": "In our tests on 28 metals, its plasma frequencies missed the measured ones by 13% in the median and were mostly too high, most of all in the magnets Fe and FeSn, at 1.7 and 2.6 times the measured."}, "notes": ["BoltzTraP2 interpolated the bands from 288 irreducible k-points. The sums over the Fermi surface are at 300 K, without spin–orbit coupling. The plasma frequency is Drude's, unscreened. All electrons are taken to have one mean free path λ, which isn't calculated. Correlations that make electrons heavier are left out.", "These are the figures of the magnetic order that is given, and can change much with that order."], "caution": "The crystal's structure or ground state is in some doubt; see the notes after the results.", "structure": {"cell": {"a": 3.328, "c": 17.512}, "sites": [["Sc", "1a", 0, 0, 0], ["Sc", "2g", 0, 0, 0.1918], ["Sc", "2g", 0, 0, 0.386], ["In", "1d", 0.5, 0.5, 0.5], ["Ga", "2h", 0.5, 0.5, 0.0957], ["Ga", "2h", 0.5, 0.5, 0.2892]], "relaxed_in": "r²SCAN", "starting_structure": "a calculated one from the Alexandria database"}, "values": {"plasma_frequency_eV": 3.04, "rms_fermi_velocity_1e5_m_per_s": 4.29, "resistivity_times_mean_free_path_1e-16_ohm_m2": 28.2, "lowest_plasma_frequency_eV": 2.01, "highest_plasma_frequency_eV": 3.44, "resistivity_times_mean_free_path_along_best_axis_1e-16_ohm_m2": 22.3, "resistivity_times_mean_free_path_along_worst_axis_1e-16_ohm_m2": 60.4}, "ground_state": {"method": "r²SCAN", "program": "dft", "energy_above_hull_meV_per_atom": 53, "magnetic_order": "antiferromagnetic"}, "notes_on_the_results": {"notes": ["The plasma frequency is 3.44 eV in the ab plane and 2.01 along c, with a root mean square of 3.04. On their own k-mesh, these sums have 0.37 states per eV and atom at the Fermi level.", "The resistivity times λ is 22.3 × 10⁻¹⁶ Ω m² in the ab plane and 60.4 along c, with a harmonic mean of 28.2.", "The remaining notes are on the crystal's structure and ground state.", "Only some starts reach its moments, and DFT often gives such a metal moments that the real one lacks, so this one's may not be real."]}, "run_times": {"this_property": ["r²SCAN single point with band energies, 5 runs (10 atoms, 484 k-points, spin-polarised): from 25 s (bands at 56 k-points) to 55 s (bands at 320 k-points) on 16 vCPUs (AMD EPYC), summing to 3.3 min.", "BoltzTraP2, band interpolation and Boltzmann transport, 3 runs (10 atoms, 20 bands): from 10 s (288 irreducible k-points) to 12 s (56 irreducible k-points) on 4 vCPUs (AMD EPYC), summing to 33 s.", "Together these used 54 vCPU-minutes."]}}